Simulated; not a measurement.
{"formula": "Sr4Ca4CuCo7O24", "space_group": "Cm", "property": "orbital make-up of the electronic states", "method": {"name": "r²SCAN+U (U = 2.3 eV on Co), with Löwdin's projections of the states", "program": "our DFT code", "known_error": "In our tests on eleven compounds of Cr to Ni, VASP's U, which acts on other orbitals than our DFT code's, gave the d states 1 to 9 points more of the valence edge, in one made the lowest empty state another band's, and moved the d states' centre up by up to 0.4 eV and the anion's p down by up to 0.6 in the five where those were compared, while another choice of orbitals often changes a share by 10 to 60% of itself."}, "notes": ["Our DFT code projects the states on free atoms' orbitals, made orthogonal by Löwdin's method, and our own script averages over energy, so counts and shares are approximate.", "A shell's centre is the mean energy of the middle 80% of its filled states, over all its element's atoms, and its marks are the means around their 10% and 90% points. Its count includes its share of the bonds, so a formally empty shell has one too.", "What a shell has below the lowest energy that is counted, as in the 2s bands of N, O and F, is left out, so its count can be short.", "Energies are from the Fermi level, and states are counted down to −12 eV. A shell may have gaps between its marks, so its centre is a mean and needn't be a level. Weight in a distant band can pull a mark far out, and the centre too.", "The U lowers the filled states of the shell that it acts on and raises the empty ones, so these figures depend on its size.", "Densities of states are of both spins, and are converged to about 5%, except beside narrow peaks and in dips. Those at the Fermi level are averaged over about 0.1 eV, so beside a steep edge they take in its tail.", "The rest of the states lies in shells that aren't named, such as most elements' outer s, or in no orbital, as between the atoms. Most metals' empty p shells aren't projected on, so their neighbours' counts and shares take in part of that weight.", "The empty d shells of Sr and Ca are projected on for the shares, and not for the counts.", "The d shells of Sr and Ca are wide enough to take in part of the neighbours' states, so their weight at the Fermi level can be too high.", "The remaining notes are on the crystal's structure and ground state.", "r²SCAN binds monovalent Cu in oxides too weakly against divalent Cu and the metal, by about 0.1 eV for each Cu atom in our test against measurement. So it makes Cu₂O unstable against CuO and Cu, though the real one is stable.", "r²SCAN+U can choose the wrong magnetic order, or give one to a crystal that really has none."], "caution": "The crystal's structure or ground state is in some doubt; see the notes after the results.", "structure": {"cell": {"a": 10.796, "b": 10.694, "c": 7.562, "beta": 90.36}, "sites": [["Sr", "2a", 0, 0, 0], ["Sr", "2a", 0.4982, 0, 0.5036], ["Sr", "4b", 0.2509, 0.2475, 0.502], ["Ca", "2a", -0.0033, 0, 0.4999], ["Ca", "2a", 0.498, 0, 0.0014], ["Ca", "4b", 0.2459, 0.2446, 0.0022], ["Cu", "2a", 0.2488, 0, 0.2509], ["Co", "2a", 0.2494, 0, 0.7539], ["Co", "2a", 0.7499, 0, 0.7531], ["Co", "2a", 0.7488, 0, 0.2472], ["Co", "4b", 0.4989, 0.25, 0.7542], ["Co", "4b", 0.4984, 0.2504, 0.2496], ["O", "2a", 0.2197, 0, 0.5092], ["O", "2a", 0.2771, 0, 0.9969], ["O", "2a", 0.7697, 0, 0.9852], ["O", "2a", 0.729, 0, 0.5182], ["O", "4b", 0.1172, 0.3707, 0.7855], ["O", "4b", 0.1225, 0.1322, 0.2245], ["O", "4b", 0.1292, 0.1289, 0.7859], ["O", "4b", 0.1291, 0.3769, 0.2155], ["O", "4b", 0.374, 0.38, 0.2795], ["O", "4b", 0.3744, 0.1245, 0.7283], ["O", "4b", 0.3801, 0.1278, 0.2696], ["O", "4b", 0.3857, 0.3748, 0.7239], ["O", "4b", 0.5229, 0.2505, 0.5026], ["O", "4b", 0.464, 0.2501, 1.0001]], "relaxed_in": "r²SCAN+U (U = 2.3 eV on Co)", "starting_structure": "a calculated one from the Materials Project"}, "values": {"filled_shells": {"Cu 3d": {"electrons_per_atom": 9.0, "centre_eV": -3.14, "lower_mark_eV": -5.1, "upper_mark_eV": -1.0}, "Co 3d": {"electrons_per_atom": 6.8, "centre_eV": -4.97, "lower_mark_eV": -6.9, "upper_mark_eV": -1.5}, "O 2p": {"electrons_per_atom": 5.1, "centre_eV": -2.49, "lower_mark_eV": -5.6, "upper_mark_eV": -0.6}}, "states_at_the_fermi_level_per_eV_per_atom": 0.17, "mean_states_per_eV_per_atom_in_ranges_from_the_fermi_level": {"−1.5 to 0 eV": 0.89, "−0.3 to 0 eV": 0.36, "0 to 0.3 eV": 0.13, "0 to 1.5 eV": 0.34}, "shares_at_the_fermi_level_percent": {"O 2p": 76, "Co 3d": 12, "Cu 3d": 8, "Ca 3d": 1, "the rest": 3}, "states_at_the_fermi_level_per_eV_per_atom_of_its_element": {"Sr 4d": 0.008, "Ca 3d": 0.01, "Cu 3d": 0.54, "Co 3d": 0.12, "O 2p": 0.22}}, "ground_state": {"method": "r²SCAN+U", "program": "our DFT code", "energy_above_hull_meV_per_atom": 117, "magnetic_order": "ferrimagnetic"}, "notes_on_the_results": {"notes": ["Within 1.5 eV of the Fermi level the density of states, per eV and atom and averaged over about 0.1 eV, is highest (1.12) at −1.15 eV. It stays above half of that from −2.58 to −0.28 eV, which reaches beyond those 1.5 eV. Within 1.5 eV of the Fermi level it is lowest (0.11) at +0.35 eV.", "The remaining notes are on the crystal's structure and ground state.", "The electrons with a U may settle in several states, and this is the lowest that a search found in this cell.", "The crystal comes out as a metal with its U, which suits insulators: a U favours moments, and an order of charges or orbitals that would open a gap can be missed."]}, "run_times": {"this_property": ["Our DFT code, r²SCAN+U single point with density of states, 2 runs (40 atoms, 5×5×5 k-mesh, 9×9×9 k-mesh for the density of states, spin-polarised): 20 to 30 min each on 16 vCPUs (Intel Xeon).", "Of these, the runs added for the analysis of the shells (methods run: r²SCAN+U) used 5.4 vCPU-hours.", "Of these, the runs added for the analysis of the Fermi level (methods run: r²SCAN+U) used 7.9 vCPU-hours.", "A calculation may also rest on runs that weren't added for it."]}}